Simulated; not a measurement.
{"formula": "Cu2MnAl", "space_group": "Fm-3m", "property": "relaxed structure and ground state", "method": {"name": "SCAN", "program": "VASP 6.6.1", "in_general": "The crystal is relaxed with density functional theory in VASP, a plane-wave PAW code, using SCAN, a meta-GGA functional, with spin. DFT starts from a learned potential's guess (PET-MAD or PET-OMat) where that lies near the starting structure, and from the starting structure too where the guess goes far. A few collinear magnetic orders are tried wherever a moment survives, and the relaxation keeps the starting symmetry unless such an order lowers it. All this is at 0 K, for perfectly ordered crystals, without zero-point energy, spin–orbit coupling, a Hubbard U or long-range dispersion forces. VASP gives the energies, forces and stresses, and our own optimiser moves the atoms and the cell, with the stress corrected for the finite cutoff."}, "structure": {"cell": {"a": 5.869}, "sites": [["Cu", "8c", 0.25, 0.25, 0.25], ["Mn", "4a", 0, 0, 0], ["Al", "4b", 0.5, 0.5, 0.5]], "relaxed_in": "SCAN", "starting_structure": "a measured one from the Crystallography Open Database", "before_relaxation": {"space_group": "Fm-3m", "cell": {"a": 5.95}, "sites": [["Cu", "8c", 0.25, 0.25, 0.25], ["Mn", "4a", 0, 0, 0], ["Al", "4b", 0.5, 0.5, 0.5]]}}, "values": {"volume_Å3_per_atom": 12.63, "density_g_per_cm3": 6.87, "formation_energy_eV_per_atom": -0.269, "band_gap_eV": 0.0, "magnetic_order": "ferromagnetic", "net_spin_moment_μB_per_formula_unit": 3.76, "largest_atomic_spin_moment_μB": 3.67}, "measured": ["Measured at an unlisted temperature: a = 5.950 Å (Wyckoff, The Structure of Crystals, second edition, 1931; COD 5910083). Cells that old were often given in kX units, and so may be 0.2% too short. The relaxed volume is 4.0% smaller."], "notes_on_the_results": {"notes": ["Relaxed Cu₂MnAl: space group Fm-3m, 4 atoms in the primitive cell, 12.63 Å³ per atom, 6.87 g/cm³", "Neighbours: Cu has 4 Al at 2.54 Å, 4 Mn at 2.54 Å and 6 Cu at 2.93 Å. Mn has 8 Cu at 2.54 Å and 6 Al at 2.93 Å. Al has 8 Cu at 2.54 Å and 6 Mn at 2.93 Å.", "Formation energy: −0.269 eV per atom, from fcc Cu (space group Fm-3m), antiferromagnetic δ-Mn (space group Im-3m, not its usual form) and fcc Al (space group Fm-3m).", "Magnetism: ferromagnetic, with a net moment of 3.76 μB per formula unit (μ₀M = 0.868 T). The moments within atomic spheres, whose radii are about 0.4 of each atom's shortest bond and so grow with it, are Cu 0.03, Mn 3.67, Al −0.06 μB.", "This is the lowest state found from five collinear starts. On the structure relaxed from parallel spins, rougher runs with fewer k-points give the states these energies in meV per Mn, by the share of Mn–Mn pairs that are opposed: parallel, 0; 1/4 at 4.15 Å and half at 5.88 Å, +44; 2/3 at 4.15 Å and none at 5.88 Å, +160; half at 4.15 Å and all at 5.88 Å, +195. With each relaxed and with the full k-points, the best other state lies 40 meV per Mn higher. The best other state turns over less often than the simplest orders do, as with two layers up and two down, or unevenly, as with one spin in four. The lowest of those simplest orders lies at +141 meV per Mn with the full k-points. The list leaves out further states, from +246 up.", "Band gap (SCAN): none, so it is a metal. The density of states at the Fermi level, averaged over about 0.1 eV, is 0.31 per eV per atom. Its spin polarisation is 10%, in favour of the minority spin."]}, "run_times": {"this_calculation": ["VASP, SCAN single point, 5 runs (spin-polarised, light settings): from 79 s (4 atoms, 5×5×5 k-mesh) to 16 min (16 atoms, 128 k-points) on 4 vCPUs, summing to 28 min.", "VASP, SCAN single point, 3 runs (spin-polarised): from 9.7 min (16 atoms, 128 k-points, light settings) to 10 min (16 atoms, 256 k-points) on 16 vCPUs (AMD EPYC), summing to 30 min.", "The learned potential PET-OMat, finite-difference Hessian to precondition DFT's relaxation, 5 runs: from 10 s to 15 s (both of those: 8 atoms) on 4 vCPUs (AMD EPYC), summing to 59 s.", "VASP, SCAN relaxation, 4 runs (spin-polarised): from 2.9 min (4 atoms, 7×7×7 k-mesh, 3 steps) to 9.4 min (8 atoms, 490 k-points, 3 steps) on 16 vCPUs (AMD EPYC), summing to 26 min.", "VASP, SCAN relaxation (16 atoms, 256 k-points, spin-polarised, 3 steps): 25 min on 32 vCPUs (AMD EPYC).", "VASP, SCAN single point with band energies (4 atoms, 13×13×13 k-mesh, bands at 96 k-points, spin-polarised): 4.8 min on 16 vCPUs (AMD EPYC).", "Together these used 32 vCPU-hours."]}}